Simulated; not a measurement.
{"formula": "RhPt3Al", "space_group": "Cmcm", "property": "orbital make-up of the electronic states", "method": {"name": "r²SCAN, with Löwdin's projections of the states", "program": "our DFT code", "known_error": "In our tests on 61 crystals, our DFT code and VASP agreed within 0.05 eV on a centre and 1 point on a share nine times in ten, but another choice of orbitals often changes a share by 10 to 60% of itself, and typically moves a centre by 0.1 eV, or by 0.3 for an early metal's d and 0.7 for a metal's p."}, "notes": ["Our DFT code projects the states on free atoms' orbitals, made orthogonal by Löwdin's method, and our own script averages over energy, so counts and shares are approximate.", "A shell's centre is the mean energy of the middle 80% of its filled states, over all its element's atoms, and its marks are the means around their 10% and 90% points. Its count includes its share of the bonds, so a formally empty shell has one too.", "Energies are from the Fermi level, and states are counted down to −12 eV, or −17 for Al 3p. A shell may have gaps between its marks, so its centre is a mean and needn't be a level. Weight in a distant band can pull a mark far out, and the centre too.", "Densities of states are of both spins, and are converged to about 5%, except beside narrow peaks and in dips. Those at the Fermi level are averaged over about 0.1 eV, so beside a steep edge they take in its tail.", "The rest of the states lies in shells that aren't named, such as most elements' outer s, or in no orbital, as between the atoms. Most metals' empty p shells aren't projected on, so their neighbours' counts and shares take in part of that weight.", "These states are calculated without spin–orbit coupling, which would split Pt 5d."], "values": {"filled_shells": {"Rh 4d": {"electrons_per_atom": 8.3, "centre_eV": -2.73, "lower_mark_eV": -5.7, "upper_mark_eV": -0.6}, "Pt 5d": {"electrons_per_atom": 8.9, "centre_eV": -3.72, "lower_mark_eV": -6.2, "upper_mark_eV": -1.1}, "Al 3p": {"electrons_per_atom": 2.1, "centre_eV": -4.8, "lower_mark_eV": -7.6, "upper_mark_eV": -1.6}}, "states_at_the_fermi_level_per_eV_per_atom": 0.8, "mean_states_per_eV_per_atom_in_ranges_from_the_fermi_level": {"−1.5 to 0 eV": 1.0, "−0.3 to 0 eV": 0.71, "0 to 0.3 eV": 0.86, "0 to 1.5 eV": 0.5}, "shares_at_the_fermi_level_percent": {"Pt 5d": 56, "Rh 4d": 35, "Al 3p": 2, "the rest": 7}, "states_at_the_fermi_level_per_eV_per_atom_of_its_element": {"Rh 4d": 1.4, "Pt 5d": 0.74, "Al 3p": 0.098}}, "structure": {"cell": {"a": 3.916, "b": 19.368, "c": 3.847}, "sites": [["Rh", "4c", 0, 0.1519, 0.25], ["Pt", "4c", 0, 0.5562, 0.25], ["Pt", "4c", 0, 0.7472, 0.25], ["Pt", "4c", 0, 0.9482, 0.25], ["Al", "4c", 0, 0.3523, 0.25]], "relaxed_in": "r²SCAN", "starting_structure": "a calculated one from the Alexandria database"}, "ground_state": {"method": "r²SCAN", "program": "our DFT code", "energy_above_hull_meV_per_atom": 61, "magnetic_order": "none"}, "notes_on_the_results": {"notes": ["Within 1.5 eV of the Fermi level the density of states, per eV and atom and averaged over about 0.1 eV, is highest (1.64) at −1.25 eV. Within 1.5 eV of the Fermi level it is lowest (0.26) at the upper end of that range."]}, "run_times": {"this_property": ["Our DFT code, r²SCAN single point with density of states (10 atoms, 9×9×9 k-mesh, 17×17×17 k-mesh for the density of states): 42 s on 16 vCPUs (AMD EPYC)."]}}